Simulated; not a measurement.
{"formula": "HfH2", "space_group": "I4/mmm", "property": "dilute substitutional solute", "of": {"solute": "Zn"}, "method": {"name": "r²SCAN supercell, relaxed in a fixed cell and corrected for its strain", "program": "dft", "known_error": "In pure non-magnetic metals, plain r²SCAN missed 22 measured heats of solution by 0.13 eV on average and up to 0.5, 32 changes of volume by 0.6 Å³ and up to 3.8, with transition metals' the worst, and 18 bindings with a vacancy by 0.07 eV and up to 0.2, and all three heats at saturation were 0.3 to 0.7 eV too high; no compound was checked."}, "notes": ["One atom of Zn took the place of one of Hf or H in a supercell of 81 atoms that repeats every 9.8 Å, and the atoms were relaxed in the fixed cell. Each of two unlike sites was calculated.", "The values leave out spin–orbit coupling."], "caution": "Some of these results are doubtful; see the notes after them.", "values": {"replaces": "Hf", "heat_of_solution_from_its_element_eV": 2.83, "chemical_potential_of_the_replaced_atom_for_that_heat_from_its_element_eV": -0.38, "heat_of_solution_at_saturation_eV": 3.07, "change_of_volume_Å3_per_solute_atom": -1.6}, "structure": {"cell": {"a": 3.465, "c": 4.308}, "sites": [["Hf", "2a", 0, 0, 0], ["H", "4d", 0, 0.5, 0.25]], "relaxed_in": "r²SCAN", "starting_structure": "a measured one from the Crystallography Open Database"}, "ground_state": {"method": "r²SCAN", "program": "dft", "energy_above_hull_meV_per_atom": 0, "magnetic_order": "none"}, "notes_on_the_results": {"notes": ["Its heat of solution on Hf is 2.83 eV, counted from hcp Zn (space group P6_3/mmc). By these energies the host can't form from its gas at 1000 K and 1 bar, so that is in the growth that needs the least of it, with a chemical potential, counted from the element at 0 K, of −0.38 eV for Hf, in equilibrium with solid Hf₂H₃ (structure by analogy). The heat would be 4.09 eV on H. At saturation the heat on Hf is 3.07 eV, with chemical potentials, counted from the elements at 0 K, of −0.24 eV for Zn and −0.38 eV for Hf, in equilibrium with solid Hf₂H₃ (structure by analogy) and solid HfZn₂ from the Materials Project. That heat depends on how stable solid Hf₂H₃ really is, for which only a predicted structure was used. The higher the heat at saturation, the less dissolves.", "With the Zn on Hf, relaxing moves the nearest atoms: 8 H by 0.04 Å outwards. The Zn stays on the site, and as nearest neighbours has 8 H at 2.08 Å. By the cell's stress and the host's bulk modulus, each atom of Zn would shrink the crystal by 1.6 Å³, or 18% of a mean atom's volume. This state has no moments, and no run started with one on the solute.", "On H the Zn would change the volume by +18.0 Å³, ends 1.00 Å off the site, and has 1 H at 1.77 Å.", "No site between the atoms was calculated. Each cell was relaxed again after the Zn had been pushed 0.3 Å off its place, so that no symmetry could hold it. That lowered the cell's energy by 1.96 eV for the lone Zn on H, and the results above are for that form. A lower form may still have been missed. Zero-point motion and the entropy of vibrations are left out."]}, "run_times": {"this_property": ["Choice of a supercell: 3 s on 16 vCPUs (AMD EPYC).", "r²SCAN single point, 3 runs (3 atoms, 5,184 k-points): 10 to 12 s each on 4 vCPUs (Intel Xeon), summing to 33 s.", "r²SCAN single point, 3 runs (81 atoms, 192 k-points): 32 s to 10 min each on 16 vCPUs, summing to 13 min.", "r²SCAN relaxation in a fixed cell, 7 runs (81 atoms, 3×3×3 k-mesh): from 22 s (3 steps) to 6.1 min (12 steps) on 16 vCPUs (Intel Xeon), summing to 13 min.", "Together these used 6.8 vCPU-hours.", "Its runs, timed or not, include those on the perfect crystal, but not any shared ones behind its elements' energies and its competing phases."]}}